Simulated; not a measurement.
{"formula": "C21H16Cl2O", "space_group": "P-1", "property": "orbital make-up of the electronic states", "method": {"name": "r²SCAN+rVV10, with Löwdin's projections of the states", "program": "our DFT code", "known_error": "In our tests on 61 crystals, our DFT code and VASP agreed within 0.05 eV on a centre and 1 point on a share nine times in ten, but another choice of orbitals often changes a share by 10 to 60% of itself, and typically moves a centre by 0.1 eV, or by 0.3 for an early metal's d and 0.7 for a metal's p."}, "notes": ["Our DFT code projects the states on free atoms' orbitals, made orthogonal by Löwdin's method, and our own script averages over energy, so counts and shares are approximate.", "A shell's centre is the mean energy of the middle 80% of its filled states, over all its element's atoms, and its marks are the means around their 10% and 90% points. Its count includes its share of the bonds, so a formally empty shell has one too.", "What a shell has below the lowest energy that is counted, as in the 2s bands of N, O and F, is left out, so its count can be short.", "Energies are from the valence-band top, and states are counted down to −12 eV. A shell may have gaps between its marks, so its centre is a mean and needn't be a level. Weight in a distant band can pull a mark far out, and the centre too.", "The shares of the highest filled and the lowest empty state are means over any states that are degenerate with them. Those within 0.3 eV can differ, since a flatter band nearby can outweigh that state.", "The rest of the states lies in shells that aren't named, such as most elements' outer s, or in no orbital, as between the atoms."], "caution": "The crystal's structure or ground state is in some doubt; see the notes after the results.", "values": {"filled_shells": {"C 2p": {"electrons_per_atom": 2.8, "centre_eV": -5.17, "lower_mark_eV": -9.6, "upper_mark_eV": -1.5}, "H 1s": {"electrons_per_atom": 0.7, "centre_eV": -5.76, "lower_mark_eV": -9.9, "upper_mark_eV": -3.5}, "O 2p": {"electrons_per_atom": 4.6, "centre_eV": -3.05, "lower_mark_eV": -6.7, "upper_mark_eV": -0.5}, "Cl 3p": {"electrons_per_atom": 5.1, "centre_eV": -3.73, "lower_mark_eV": -7.1, "upper_mark_eV": -1.9}}, "shares_within_0.3_eV_of_the_valence_band_top_percent": {"C 2p": 78, "O 2p": 13, "Cl 3p": 4, "H 1s": 3, "the rest": 2}, "shares_within_0.3_eV_of_the_conduction_band_bottom_percent": {"C 2p": 84, "O 2p": 10, "Cl 3p": 2, "H 1s": 1, "the rest": 3}, "shares_of_the_highest_filled_state_percent": {"C 2p": 79, "O 2p": 13, "Cl 3p": 4, "H 1s": 3, "the rest": 1}, "shares_of_the_lowest_empty_state_percent": {"C 2p": 85, "O 2p": 9, "Cl 3p": 2, "H 1s": 1, "the rest": 3}}, "structure": {"cell": {"a": 7.336, "b": 8.069, "c": 15.334, "alpha": 96.57, "beta": 101.53, "gamma": 105.51}, "sites": [["C", "2i", 0.0313, 0.3946, 0.1393], ["C", "2i", 0.034, 0.5256, 0.7934], ["C", "2i", 0.0917, 0.668, 0.9464], ["C", "2i", 0.2208, 0.88, 0.558], ["C", "2i", 0.2193, 0.5018, 0.812], ["C", "2i", 0.2286, 0.6994, 0.5663], ["C", "2i", 0.2366, 0.6388, 0.6454], ["C", "2i", 0.2334, 0.588, 0.4852], ["C", "2i", 0.2534, 0.4145, 0.4934], ["C", "2i", 0.2509, 0.2989, 0.4096], ["C", "2i", 0.2637, 0.4714, 0.6552], ["C", "2i", 0.2756, 0.6445, 0.9672], ["C", "2i", 0.2722, 0.364, 0.5754], ["C", "2i", 0.286, 0.4193, 0.7392], ["C", "2i", 0.3088, 0.1603, 0.8115], ["C", "2i", 0.3367, 0.5584, 0.9003], ["C", "2i", 0.3775, 0.2829, 0.7585], ["C", "2i", 0.3954, 0.0302, 0.8282], ["C", "2i", 0.3719, 0.8549, 0.2585], ["C", "2i", 0.4453, 0.976, 0.2073], ["C", "2i", 0.4606, 0.7266, 0.2752], ["H", "2i", 0.0597, 0.5219, 0.2742], ["H", "2i", 0.1, 0.8769, 0.5024], ["H", "2i", 0.1141, 0.2741, 0.3589], ["H", "2i", 0.177, 0.3819, 0.1531], ["H", "2i", 0.1838, 0.1651, 0.8382], ["H", "2i", 0.2057, 0.9476, 0.6207], ["H", "2i", 0.2356, 0.7238, 0.7053], ["H", "2i", 0.2473, 0.8598, 0.2853], ["H", "2i", 0.2687, 0.174, 0.424], ["H", "2i", 0.2849, 0.2345, 0.5804], ["H", "2i", 0.354, 0.956, 0.5421], ["H", "2i", 0.3407, 0.9343, 0.8681], ["H", "2i", 0.369, 0.6942, 0.0346], ["H", "2i", 0.3673, 0.361, 0.3787], ["H", "2i", 0.4012, 0.6322, 0.3147], ["H", "2i", 0.4806, 0.541, 0.9159], ["O", "2i", 0.2214, 0.6403, 0.4116], ["Cl", "2i", 0.0147, 0.7788, 0.0283], ["Cl", "2i", 0.334, 0.1363, 0.187]], "relaxed_in": "r²SCAN+rVV10", "starting_structure": "a measured one from the Crystallography Open Database"}, "ground_state": {"method": "r²SCAN+rVV10", "program": "our DFT code", "energy_above_hull_meV_per_atom": 191, "magnetic_order": "none"}, "notes_on_the_results": {"notes": ["The remaining notes are on the crystal's structure and ground state.", "In our tests on crystals of molecules, so narrow a gap in r²SCAN+rVV10 was typically 25 to 40% narrower than HSE06's, which may itself be too narrow."]}, "run_times": {"this_property": ["Our DFT code, r²SCAN+rVV10 single point with density of states (80 atoms, 48 k-points, 256-point k-mesh for the density of states): 6.8 min on 16 vCPUs (Intel Xeon)."]}}